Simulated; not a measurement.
{"formula": "BaMgF4", "space_group": "Cmc2_1", "property": "spin–orbit splittings at the band edges", "method": {"name": "r²SCAN with spin–orbit coupling", "program": "dft", "known_error": "In our tests on 11 semiconductors with no atom heavier than tellurium, r²SCAN's split-off energies were typically 5% under the measured ones (in Carrier and Wei, arXiv:cond-mat/0403409), while its gaps are usually too narrow, and its spin splittings have had only one test against measurement (Sakano et al., arXiv:1205.3005)."}, "notes": ["The bands, and so the gap, were made self-consistent with spin–orbit coupling, with no atom moved.", "Coordinates of k are in the reciprocal axes of the conventional cell.", "The remaining notes are on the crystal's structure and ground state.", "The gap of a halide in r²SCAN is typically 25 to 35% too narrow, by our tests."], "values": {"r²SCAN_gap_without_the_coupling_eV": 8.0, "r²SCAN_gap_with_the_coupling_eV": 8.0, "valence_top_at": "near k = (0.03, 0.11, 0)", "conduction_bottom_at": "Γ", "valence_spin_splitting_meV": 13, "valence_spin_splitting_coefficient_α_eV_Å": 0.1, "conduction_spin_splitting_meV": 0, "conduction_spin_splitting_coefficient_α_eV_Å": "under 0.05"}, "measured": ["Measured: optical gap 9.5 eV (absorption onset from transmission and excitation spectra)."], "structure": {"cell": {"a": 4.126, "b": 14.478, "c": 5.817}, "sites": [["Ba", "4a", 0, 0.1479, 0], ["Mg", "4a", 0, 0.4141, 0.0365], ["F", "4a", 0, 0.079, 0.5452], ["F", "4a", 0, 0.3039, 0.2337], ["F", "4a", 0, 0.333, 0.7719], ["F", "4a", 0, 0.4754, 0.3462]], "relaxed_in": "r²SCAN", "starting_structure": "a measured one from the Crystallography Open Database"}, "ground_state": {"method": "r²SCAN", "program": "dft", "energy_above_hull_meV_per_atom": 4, "magnetic_order": "none"}, "notes_on_the_results": {"notes": ["Without the coupling, neither edge is a threefold level that lies clear of the other bands, so no split-off energy is given.", "Spins at the valence edge: the band's two branches lie 13 meV apart. The edge lies 0.069 Å⁻¹ from Γ, where time reversal makes them meet, and 2.5 meV higher than the band there. Near Γ they part by 2αk, with a linear coefficient α of 0.10 eV Å along [1 0 0] and next to nothing across it. The spins keep mostly to one axis, along [0 1 0]. Their component along it makes up 94% of their squared length, with each direction of k weighted by its splitting squared. But the spin–orbit field that splits the branches keeps less to one axis than the spins do, since they follow it more fully along some axes than along others. The field's share, which is the largest α² over the sum of α² along α's three principal axes, is 85%, and counts as the overall share.", "Spins at the conduction edge: the band's two branches lie within 1 meV of each other. Near Γ they have no splitting that is linear in k, or one with a coefficient under 0.05 eV Å."]}, "run_times": {"this_property": ["r²SCAN+SOC single point with band energies (12 atoms, 48 k-points, with a search for the band edges): 2.4 min on 16 vCPUs (AMD EPYC)."]}}